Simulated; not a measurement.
{"material": "amorphous SiO₂/largely crystalline HfO₂ with an oxide layer of 50% Ba and 50% Yb", "family": "dipole layers between amorphous silica and largely crystalline hafnia", "design": {"dopant": "Ba", "codopant": "Yb", "share": 50}, "added_cations_1e14_per_cm2": {"Ba": 3.63, "Yb": 3.63}, "method": "Learned potentials made this structure. NEP89 quenched the two films, and PET-MAD relaxed them, and then, with every mass set to 25 u, melted the middle of the stack at 5000 K, held it at 3200 K for 4.5 ps, cooled it to 1400 K in 9 ps and then to 100 K, and relaxed it. r²SCAN in VASP at 420 eV (PAW, Γ point, dipole correction) then relaxed it for up to 12 steps, towards 0.12 eV/Å. Atoms tagged 0 stayed where the potentials put them, and those tagged 2 moved as one body. A threshold shift is the vacuum step of a blank, which is the same stack with a layer of HfO₂, less this stack's. The learned potential is poor for open 4f shells, so it melted Lu in place of Yb, and only the DFT relaxation tells the two apart. There Yb is trivalent, with its 4f electrons held in the core, so their levels are left out of the gap. Our DFT code has no PAW file of Eu, Gd or Yb with 4f in the core, so VASP calculated these cells. The undoped ones are our DFT code's.", "check_against_measurements": "This method missed its check: for six elements, differences between mean shifts were 0.32 V off, where 0.25 was allowed and predicting no change gives 0.44. That supports a large change's direction, and not its size. The other quantities are unchecked. No measured shift was compared for Ba. No measured shift was compared for Yb.", "limits": "There is no silicon channel, gate metal or fixed charge, and the layer was put at the interface by hand. The potentials have no explicit long-range electrostatics. PET-MAD's energies favour large dipoles more than r²SCAN's do, so it probably exaggerates differences between layers. The slab's free faces can set its gap. The melt's height is fixed by an assumed volume for each oxide, which the added thickness mostly repeats.", "note": "This is one small glass. Its step scatters from glass to glass by 0.6 to 1.2 V, depending on the layer, so only the mean of many is a prediction. A state's shares are of its weight inside VASP's PAW spheres, and another division would give other shares.", "zero_of_the_shifts": "The blank only adds HfO₂ to HfO₂, which should shift nothing, yet its vacuum step lies 0.26 ± 0.05 V from that of the stack with no layer, for an unknown cause. So the zero of these shifts is unsure by about that much, and those from the blank were mostly more negative than the measured ones.", "threshold_shift_of_all_cells_V": {"mean": -0.922, "standard_error": 0.08, "cells": 127, "mean_from_the_stack_with_no_layer": -0.654}, "r2SCAN": {"vacuum_step_hafnia_less_silica_eV": -0.63, "slab_gap_eV": 4.111, "highest_filled_state_shares": {"Si": 0.0, "O": 0.81, "Hf": 0.02, "Ba": 0.02, "Yb": 0.15}, "lowest_empty_state_shares": {"Si": 0.04, "O": 0.23, "Hf": 0.67, "Ba": 0.02, "Yb": 0.05}, "threshold_shift_V": -0.763, "largest_force_left_eV_per_angstrom": 0.236, "dopants": {"Ba": {"effective_coordination_number": 5.12, "oxygen_bond_angstrom": 2.699, "share_of_its_oxygens_on_Si": 0.33, "share_of_its_oxygens_on_Hf": 0.5}, "Yb": {"effective_coordination_number": 4.59, "oxygen_bond_angstrom": 2.158, "share_of_its_oxygens_on_Si": 0.27, "share_of_its_oxygens_on_Hf": 0.53}}, "Si_O_Si_bridges": 46, "oxygens_on_one_Si": 4, "O_O_bonds": 0}, "structure_from_the_learned_potentials": {"cell_angstrom": [10.5, 10.5, 29.0], "elements": "Si O O O O O O O O O Si Si O Si O O O O O Si O O Si Si Si O O Si O O O O O Si Si Si Si O O O Si O Si O O Si O Si O O O O O O O Si Si O O Si O Si Si O O Si O O O O O Si Hf Hf O Hf Hf O O O Hf O Hf O O O O O O O O O O O Hf Hf O O O O O O O O O O O Hf O O O Hf O Hf Hf O Hf O O Hf O Hf Hf O O Hf O O Hf O O Hf Hf O Hf O O O Hf O Hf O O Hf O O O Ba Ba O O O Yb Yb Yb O O Ba O Yb Ba O", "tags": "010010000000111110100001100110100011110101010110101010110010011000011110111212122212222222211122112221121221121212111212122211122111212111121221111111111111111111", "positions_angstrom": [[1.001, 0.464, 6.026], [0.838, 9.196, 9.681], [0.733, 9.462, 5.4], [10.414, 1.648, 5.685], [2.916, 8.665, 11.444], [9.079, 9.995, 8.364], [3.467, 5.588, 7.239], [7.79, 6.24, 5.038], [2.524, 7.428, 5.413], [0.857, 7.606, 7.351], [3.625, 1.691, 6.49], [9.263, 5.832, 5.621], [9.608, 1.51, 12.473], [4.264, 9.53, 11.434], [4.148, 2.247, 14.216], [5.904, 4.317, 10.701], [7.261, 6.585, 11.394], [1.061, 4.887, 7.588], [0.683, 7.684, 11.789], [0.24, 6.236, 7.981], [2.949, 3.075, 6.977], [9.174, 3.035, 7.718], [0.988, 7.881, 5.749], [7.387, 4.995, 11.035], [2.33, 3.749, 10.968], [4.939, 6.402, 5.09], [7.831, 2.153, 5.66], [0.273, 1.325, 11.415], [0.208, 6.281, 9.613], [4.55, 7.909, 7.17], [4.962, 1.997, 9.765], [6.599, 3.22, 7.718], [0.977, 0.293, 7.632], [2.572, 4.368, 7.851], [6.099, 2.698, 10.681], [0.063, 10.369, 8.867], [0.583, 6.145, 11.195], [7.478, 8.997, 10.216], [10.41, 6.859, 5.029], [5.489, 8.529, 11.875], [3.802, 6.824, 6.205], [7.538, 2.373, 9.962], [9.294, 2.764, 6.094], [8.154, 4.765, 9.568], [5.089, 1.95, 5.822], [6.476, 7.832, 10.757], [2.698, 3.876, 9.395], [7.906, 3.385, 8.695], [2.021, 5.307, 11.377], [3.947, 0.714, 7.724], [4.053, 0.313, 12.389], [9.305, 6.053, 7.245], [10.377, 1.113, 9.872], [6.349, 5.993, 7.2], [3.48, 3.004, 11.818], [4.326, 1.894, 12.68], [7.565, 9.588, 8.694], [6.233, 4.165, 5.264], [10.174, 5.421, 12.266], [6.339, 5.727, 5.594], [6.504, 0.295, 8.468], [4.989, 0.625, 8.926], [1.365, 9.034, 11.2], [2.498, 0.951, 5.578], [7.126, 8.416, 7.675], [6.422, 2.822, 6.131], [9.533, 4.225, 5.369], [7.842, 4.213, 12.347], [5.636, 7.242, 9.497], [1.019, 2.817, 11.372], [4.521, 9.938, 9.903], [5.906, 7.376, 7.905], [1.808, 3.432, 19.863], [8.897, 3.143, 19.852], [3.335, 7.484, 16.046], [8.776, 7.103, 23.543], [5.188, 7.983, 19.774], [1.772, 8.357, 21.958], [3.554, 9.594, 20.29], [1.776, 0.383, 22.153], [3.525, 9.77, 22.442], [5.275, 8.358, 21.96], [6.977, 5.582, 18.086], [0.028, 5.953, 23.966], [3.525, 3.146, 23.913], [8.775, 5.631, 22.157], [0.025, 8.393, 23.915], [5.274, 3.107, 21.957], [7.021, 3.145, 23.913], [7.025, 8.396, 23.918], [3.526, 0.706, 23.967], [1.71, 9.903, 18.475], [3.609, 4.321, 20.366], [8.882, 9.465, 18.305], [3.526, 4.518, 22.442], [0.025, 9.768, 22.445], [5.65, 4.014, 18.047], [6.95, 5.862, 16.172], [0.026, 3.145, 23.911], [7.024, 0.706, 23.971], [1.776, 3.108, 21.957], [6.91, 6.896, 19.899], [1.469, 7.308, 17.839], [3.526, 5.956, 23.969], [0.62, 8.894, 15.048], [8.774, 8.358, 21.96], [5.277, 0.382, 22.153], [10.312, 0.402, 18.674], [8.41, 1.454, 18.895], [5.274, 5.632, 22.154], [5.197, 6.688, 18.025], [7.025, 9.768, 22.447], [0.274, 2.038, 19.726], [1.777, 7.103, 23.54], [5.176, 3.156, 19.708], [10.479, 5.398, 16.334], [7.047, 0.019, 18.307], [8.774, 0.381, 22.158], [3.339, 7.082, 19.636], [5.276, 1.853, 23.54], [0.105, 1.272, 16.886], [8.775, 1.854, 23.542], [5.275, 7.103, 23.543], [7.024, 5.957, 23.967], [3.228, 0.559, 16.635], [3.737, 0.314, 18.575], [5.218, 9.332, 18.209], [0.026, 0.706, 23.967], [1.776, 1.855, 23.54], [10.484, 9.627, 20.362], [8.891, 4.207, 18.148], [1.69, 8.273, 19.808], [7.024, 4.519, 22.442], [10.467, 4.469, 20.291], [0.026, 4.519, 22.441], [7.021, 9.462, 20.22], [7.046, 3.992, 20.275], [8.697, 6.824, 18.191], [8.677, 8.084, 19.825], [1.778, 5.633, 22.15], [10.457, 5.84, 18.271], [3.521, 8.397, 23.912], [8.774, 3.107, 21.958], [3.278, 6.076, 17.535], [5.559, 1.292, 19.014], [3.401, 4.582, 16.194], [0.94, 3.187, 14.714], [1.237, 6.426, 14.467], [5.827, 8.154, 15.815], [1.75, 4.675, 18.326], [1.103, 10.485, 11.9], [7.108, 10.357, 16.377], [9.977, 3.319, 16.341], [2.026, 9.13, 16.441], [2.729, 2.639, 15.713], [5.888, 2.114, 12.196], [0.03, 7.118, 19.981], [6.298, 3.926, 14.731], [3.173, 2.137, 19.144], [9.71, 3.51, 13.157], [9.294, 0.109, 14.838], [8.608, 2.977, 14.89]]}, "structure_after_r2SCAN": {"cell_angstrom": [10.5, 10.5, 29.0], "elements": "Si O O O O O O O O O Si Si O Si O O O O O Si O O Si Si Si O O Si O O O O O Si Si Si Si O O O Si O Si O O Si O Si O O O O O O O Si Si O O Si O Si Si O O Si O O O O O Si Hf Hf O Hf Hf O O O Hf O Hf O O O O O O O O O O O Hf Hf O O O O O O O O O O O Hf O O O Hf O Hf Hf O Hf O O Hf O Hf Hf O O Hf O O Hf O O Hf Hf O Hf O O O Hf O Hf O O Hf O O O Ba Ba O O O Yb Yb Yb O O Ba O Yb Ba O", "tags": "010010000000111110100001100110100011110101010110101010110010011000011110111212122212222222211122112221121221121212111212122211122111212111121221111111111111111111", "positions_angstrom": [[1.001, 0.464, 6.026], [0.866, 9.255, 9.687], [0.733, 9.462, 5.4], [10.414, 1.648, 5.685], [2.92, 8.757, 11.507], [9.079, 9.995, 8.364], [3.467, 5.588, 7.239], [7.79, 6.24, 5.038], [2.524, 7.428, 5.413], [0.857, 7.606, 7.351], [3.625, 1.691, 6.49], [9.263, 5.832, 5.621], [9.591, 1.605, 12.457], [4.263, 9.635, 11.497], [4.118, 2.498, 14.21], [5.876, 4.374, 10.632], [7.224, 6.63, 11.381], [1.061, 4.887, 7.588], [0.675, 7.766, 11.763], [0.24, 6.236, 7.981], [2.949, 3.075, 6.977], [9.174, 3.035, 7.718], [0.988, 7.881, 5.749], [7.355, 5.045, 10.996], [2.298, 3.816, 10.96], [4.939, 6.402, 5.09], [7.831, 2.153, 5.66], [0.244, 1.405, 11.391], [0.191, 6.336, 9.594], [4.55, 7.909, 7.17], [4.965, 2.058, 9.72], [6.599, 3.22, 7.718], [0.977, 0.293, 7.632], [2.572, 4.368, 7.851], [6.083, 2.757, 10.667], [0.056, 10.397, 8.873], [0.545, 6.229, 11.174], [7.472, 9.027, 10.225], [10.41, 6.859, 5.029], [5.49, 8.614, 11.901], [3.802, 6.824, 6.205], [7.532, 2.395, 9.968], [9.294, 2.764, 6.094], [8.139, 4.792, 9.534], [5.089, 1.95, 5.822], [6.443, 7.885, 10.767], [2.702, 3.928, 9.396], [7.906, 3.385, 8.695], [1.972, 5.37, 11.372], [3.947, 0.714, 7.724], [4.051, 0.407, 12.478], [9.305, 6.053, 7.245], [10.337, 1.153, 9.854], [6.349, 5.993, 7.2], [3.446, 3.051, 11.782], [4.314, 2.019, 12.712], [7.565, 9.588, 8.694], [6.233, 4.165, 5.264], [10.084, 5.554, 12.216], [6.339, 5.727, 5.594], [6.504, 0.295, 8.468], [4.995, 0.661, 8.931], [1.373, 9.121, 11.218], [2.498, 0.951, 5.578], [7.126, 8.416, 7.675], [6.422, 2.822, 6.131], [9.533, 4.225, 5.369], [7.807, 4.239, 12.283], [5.61, 7.3, 9.497], [0.976, 2.897, 11.314], [4.511, 10.026, 9.962], [5.906, 7.376, 7.905], [1.887, 3.856, 19.58], [8.974, 3.612, 19.599], [3.426, 7.785, 15.826], [8.852, 7.601, 23.256], [5.244, 8.444, 19.531], [1.849, 8.855, 21.671], [3.618, 10.073, 20.028], [1.852, 0.88, 21.866], [3.601, 10.267, 22.155], [5.351, 8.855, 21.673], [7.086, 6.08, 17.882], [0.104, 6.451, 23.679], [3.601, 3.644, 23.626], [8.852, 6.128, 21.87], [0.101, 8.891, 23.628], [5.35, 3.604, 21.67], [7.097, 3.643, 23.626], [7.101, 8.893, 23.631], [3.603, 1.204, 23.68], [1.779, 10.326, 18.227], [3.689, 4.742, 20.06], [8.972, 9.987, 18.015], [3.602, 5.016, 22.155], [0.101, 10.266, 22.158], [5.842, 4.416, 17.748], [7.011, 6.327, 15.976], [0.102, 3.642, 23.624], [7.1, 1.204, 23.684], [1.852, 3.606, 21.67], [7.004, 7.428, 19.641], [1.568, 7.721, 17.628], [3.602, 6.453, 23.682], [0.715, 9.17, 14.837], [8.85, 8.855, 21.673], [5.353, 0.879, 21.866], [10.427, 0.873, 18.426], [8.51, 1.98, 18.531], [5.35, 6.13, 21.866], [5.246, 7.079, 17.853], [7.101, 10.266, 22.16], [0.325, 2.503, 19.497], [1.853, 7.6, 23.253], [5.283, 3.631, 19.42], [10.508, 5.814, 16.156], [7.115, 0.521, 18.084], [8.85, 0.879, 21.87], [3.405, 7.551, 19.432], [5.352, 2.351, 23.253], [0.423, 1.77, 16.69], [8.851, 2.351, 23.255], [5.351, 7.601, 23.256], [7.1, 6.454, 23.68], [3.343, 0.824, 16.387], [3.8, 0.746, 18.311], [5.304, 9.778, 17.989], [0.102, 1.203, 23.68], [1.852, 2.352, 23.253], [10.551, 10.122, 20.09], [8.931, 4.726, 17.95], [1.769, 8.732, 19.561], [7.1, 5.016, 22.155], [10.545, 4.931, 20.019], [0.102, 5.016, 22.154], [7.132, 9.987, 19.962], [7.112, 4.485, 20.007], [8.784, 7.338, 17.943], [8.764, 8.606, 19.554], [1.854, 6.13, 21.863], [10.516, 6.314, 18.066], [3.597, 8.894, 23.625], [8.85, 3.605, 21.671], [3.352, 6.451, 17.342], [5.599, 1.755, 18.794], [3.438, 4.91, 16.05], [0.959, 3.624, 14.573], [1.404, 6.564, 14.319], [5.873, 8.583, 15.58], [1.782, 5.128, 18.097], [1.11, 10.591, 11.873], [7.1, 10.83, 16.169], [10.02, 3.736, 16.228], [2.111, 9.434, 16.212], [2.648, 2.924, 15.693], [5.858, 2.179, 12.174], [0.09, 7.616, 19.74], [6.265, 4.138, 14.916], [3.185, 2.628, 18.646], [9.682, 3.642, 13.084], [9.34, 0.35, 14.814], [8.63, 3.207, 14.874]]}, "run_times": ["melt and quench of 2 cells with the learned potential PET-MAD, 64 runs (162 atoms): 2,030 to 5,521 s each on 4 vCPUs (AMD EPYC, Intel Xeon).", "r²SCAN relaxation in VASP, 128 runs (162 atoms): 865 to 6,816 s each on 16 vCPUs (AMD EPYC, Intel Xeon).", "HSE06 single point in VASP, 4 runs (162 atoms): 1,138 to 2,024 s each on 16 vCPUs (AMD EPYC, Intel Xeon)."]}